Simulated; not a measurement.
{"film": "Ru", "face": "Ru(0001)", "precursor": "Ru(acac)2(CO)2", "co_reactants": ["O2", "NH3"], "abbreviations": {"Hacac": "acetylacetone (enol), C5H8O2", "acac": "acetylacetonate, C5H7O2"}, "about": "A calculated cycle of thermal atomic layer deposition (ALD), in growth on one face of the film itself, so it says nothing of nucleation on another material. Its values are calculated, and use a measurement only where they say so. The precursor and the process may never have been tried, and volatility wasn't calculated. * marks an adsorbed species, (g) a gas and (s) a solid. Formulas show which atoms are joined, and no multiple bonds.", "caveat": "In rev-vdW-DF2's tests of this slab with Cl, CO and an adatom, a finer k-mesh than the energies' moved an energy of adsorption by up to 0.01 eV (0.5%), a wider cell (where the site was the same) by 0.01 eV (0.6%), and more held layers by 0.07 eV (3.3%), where the percentages are of those energies' mean size.", "series": ["Thermal ALD on Ru(0001) with O2 and then NH3, in which the metal's precursor changes", "Thermal ALD on Ru(0001) from Ru(acac)2(CO)2, in which the co-reactant changes", "Thermal ALD from Ru(acac)2(CO)2 and O2 and then NH3, in which the film or its face changes"], "conditions": "Ru(acac)2(CO)2 at 10 Pa for 2 s, then O2 at 100 Pa for 10 s, then NH3 at 100 Pa for 10 s, each followed by 5 s in vacuum.", "method": {"slab": "The slab was cut from the crystal at rev-vdW-DF2's lattice (a = 2.711, c = 4.276 Å), and is 6.4 Å thick, with its lowest 50% of atoms held.", "dft": "Plane-wave PAW DFT in our DFT code. Each adsorbed fragment and each step was calculated alone on a slab about 11 to 14 Å wide. Learned potentials proposed poses and paths, and rev-vdW-DF2 gave the structures and the adsorbates' harmonic vibrations. r²SCAN+rVV10, optB88-vdW and RPBE are single points on those. optB88-vdW is close kin to rev-vdW-DF2, so their agreement shows little. RPBE has no dispersion, and can leave a molecule unbound on those structures, which acts as a false barrier to its landing, so its kinetics means little for bulky precursors.", "network": "The steps were listed by rule: the loss of each ligand, the scissions of small fragments, chosen transfers of H and of ligands, and the ways to volatile products. A step outside that list may be faster. A metal complex or silane that any of our cycles doses is taken only in the pose in which it lands, even where a step makes it on the face. Some have a form that is lower by 0.2 to about 2 eV, so such a step can be far too slow. A larger ligand breaks down only by the one or two routes that a rough search with the learned potential PET-MAD found easiest, and takes H in one order. That choice matters: for one Ru precursor, adding other cycles' carbon fragments cut the growth 7 to 600 times, and the precursor's own deposition thousands of times.", "rates": "Harmonic transition-state theory, on the adsorbates' own modes less a saddle's lowest, with those under 50 cm⁻¹ raised to that, and ideal gases with their full entropy. There's no tunnelling, and equivalent paths count once. Diffusion and a molecule's landing in its adsorbed state are assumed to have no barrier. An atom joins or leaves a solid, with no barrier, as a bare adatom. On a flat face a lone one usually lies well above the solid, so the last ligand may leave more easily at a real step or island. A metal atom can also do so with one of the face's O, as at a kink, and in a further run with one halogen. Either can give etching, which may or may not be real. Where DFT's layers of a compound film's own elements, or of Al or Zn, gather into islands, atoms also pass straight between those and the solids, which can speed etching as well as growth, though a step's values are a lone adatom's. Other atoms first have to leave theirs.", "simulation": "Our own mean-field rate equations, with 15 sites a nm² and nothing fitted to measurements, ran from the clean face for up to 100 cycles. Residues can go on building up for thousands, so even a growth that isn't marked as still changing may later fall, or stop. By-products never return, one with a metal, Si or B but no C or H leaves no faster than its vapour pressure in that functional allows (where it isn't also a reactant, and the calculated solids and 100 Pa of O2 can make it up; RPBE's is often many powers of ten above the others', and can give false etching), and the face keeps its structure. In a cycle, residues stay on top and block the face, and a solid that their chemical potentials favour is only noted. The precursor was also run by itself, on the steps that all its cycles on this face share, and once more with its metal's carbides, nitrides, oxides and phosphides free to grow and one atomic layer of the film within reach. Any carbon of its own can also become graphite, with no barrier, in a third such run, and in no other. In those three its own O, and its N except on a nitride, are crowded as its other fragments are. No other solid has a surface of its own, so the model can miss the growth of an oxide that ends a real window. The cycles ended sooner only where they repeated exactly, or were very slow to integrate. Any others are marked as still changing if their deposit varied by over 5% plus 0.005 atoms a nm² in the last 30, unless they swing. A swing's mean can depend on the time steps. Bare foreign adatoms that are under 1e-20 a site name no solid, unless the face also holds islands of them, or bare carbon chains.", "crowding": "A fragment's binding weakens as in DFT's layers of it, or of one with the same two or more atoms other than H, and steeply beyond the densest, which a small cell can make too sharp for a large ligand. Any other, and NH3, is raised by the layer's spreading pressure times its van der Waals footprint, and if it's volatile by at most its binding. Any attraction in DFT's layers is left out, unless single atoms gather into islands. A gas with a calculated vapour pressure counts as volatile above 1e-4 Pa, a sharp switch that can itself start or stop the growth. Only this cycle's own layers lend their curves, so another cycle on this face may crowd the same fragment differently. A molecule that may lie on top of the layer takes almost no room, so one that evaporates slowly can pile up past a layer. A metal complex's saddle is raised as its reactants are, and any other by the mean of its two sides. There are no hydrogen bonds between unlike species, so NH3 and H2O are hindered too much. In 5678 of our rev-vdW-DF2 calculations of a fragment or a saddle in a layer of another, made after this rule was chosen, the mean rise was 0.52 eV, and 0.80 eV by this rule, whose mean error was 0.50 eV (77% of the rises' mean size). 40% of those layers were of O, CO, Cl or F, and 75% on pure metals. A full layer can jam, since a step's products need their whole size in it, which can give a false lack of growth. Growth can be very sensitive to those sizes: making one residue 7% smaller cut one cycle's a hundredfold, and giving fragments that differ only in H their own sizes, in place of one, moved some onsets by over 200 K, in several functionals alike. The model also assumes that H crowds only H, that bare metal atoms crowd only each other, that a co-reactant's own O, N, halogen, Si, B, Al or Zn species crowd only each other (but for O beside a halide or oxide precursor), and that all the rest crowd each other. In DFT's layers those groups do crowd each other. The assumption stands in for a real layer's defects and for reactions on top of it, so the groups' amounts can add up to more than a real face holds. One further run has a single group. Where a layer was calculated in two cells, and its lone fragment binds more strongly in the wider one than in the narrower, that gain is left out, as is any smaller repulsion."}, "checks_against_measurements": ["This model missed our pass mark against published processes (70% of each outcome right, and temperatures within 50 K, better than guessing their median and 75% in order). So did an earlier version, whose cases guided its changes. It ran at its own doses, on flat faces, and is fitted to no case, but wasn't built blind to any. Growth counted, self-limited or not, at any temperature that the paper tried, unless one foreign solid stayed favoured. The figures are rev-vdW-DF2's. Its new cases are too few for a pass. Of 6 processes that grew the metal, it grew it in 3, but all of those are just old cases with one more dose. In 6 that grew an oxide or a nitride, it grew no metal, but nothing else either. For 7 precursors, its temperatures of decomposition were a mean 219 K from the published ones (42% of the absolute temperature; +162 K with its sign), or 120 K (23%; +40 K) if their carbon can become graphite, against 85 K for guessing their median. Many of the published ones are only upper bounds, and one is disputed. On the old cases, which are no test of the changes, it grew the metal in 19 of the 24 that did (RPBE in 4, and rev-vdW-DF2 in 2 if every adsorbate crowds every other), and wrongly in 3 of the 11 that didn't. It was off by 78 K (16%; +58 K) in 18 lowest reported temperatures of growth, against 47 K for guessing, and by 267 K (50%; +255 K) in 8 of decomposition, or 126 K (24%; +37 K) with graphite, against 86 K. Temperatures outside 50 to 650 °C count as those ends, and without graphite 9 of the 15 precursors didn't decompose below 650 °C. Most of the processes that grew the metal burn the ligands of Ru, Rh or Ir, and none confirms the model's growth from a chloride, or of a silicide or an aluminide.", "Against the tabulated enthalpies of 26 whole reactions of 12 precursors (halides, carbonyls and RuO₄), for each molecule of precursor, the mean absolute error was 1.57 eV (47% of the mean size) in rev-vdW-DF2, 1.59 (47%) in r²SCAN+rVV10, 1.94 (57%) in optB88-vdW and 1.76 (52%) in RPBE. Every one was too far uphill in every method, so the methods' spread doesn't show this error. VASP repeated three of them in all but RPBE, and was a further 0.05 to 0.36 eV uphill (2% to 13% of the error). In rev-vdW-DF2, 93 differences between them of over 0.3 eV (5.1 on average) were 15% off, and 95% had the right sign. So rev-vdW-DF2 missed our pass mark (0.5 eV and 15%). For 3 that burn two precursors' ligands, the mean absolute error was 5.53 eV (8.9% of the mean size) in rev-vdW-DF2, 4.46 (7.1%) in r²SCAN+rVV10, 5.67 (9.1%) in optB88-vdW and 4.88 (7.8%) in RPBE. So rev-vdW-DF2 missed our pass mark (the same).", "Against 15 barriers of small molecules on Ru, Rh, Ir and NiAl, derived from measurements (three are those of functionals that match molecular beams, one of them RPBE), the mean absolute error was 0.41 eV (46% of the mean size) in rev-vdW-DF2, 0.50 (55%) in r²SCAN+rVV10, 0.35 (39%) in optB88-vdW and 0.16 (18%) in RPBE. On average rev-vdW-DF2 put the 7 from the gas 0.56 eV (77%) too low, the 5 splittings on the surface 0.29 eV (31%) too low and the 3 recombinations 0.28 eV (22%) too high. In rev-vdW-DF2, 29 differences between them of over 0.2 eV (0.87 on average) were 58% off, and 86% had the right sign. So rev-vdW-DF2 missed our pass mark (0.2 eV and 25%, with differences under 50% off and 85% right in sign). RPBE met it. Trends between faces are barely tested. No measured case had a halogen, a precursor or a large ligand, or was on Mo or a silicide.", "Against 9 binding energies of H, O and small molecules on Ru, Rh and Ir, derived from measurements, the mean absolute error was 0.33 eV (29% of the mean size) in rev-vdW-DF2, 0.49 (43%) in r²SCAN+rVV10, 0.33 (29%) in optB88-vdW and 0.29 (25%) in RPBE. In rev-vdW-DF2, all of them were too strong. RPBE's error is mostly that of NH₃ and two alkanes, which it binds too weakly or not at all. In rev-vdW-DF2, 7 differences between them of over 0.2 eV (0.61 on average) were 25% off, and 100% had the right sign. So rev-vdW-DF2 missed our pass mark (0.2 eV and 25%, with differences under 50% off and 85% right in sign). Trends between faces are barely tested. No measured case had a halogen, a precursor or a large ligand, or was on Mo or a compound."], "this_network": {"fragments": 85, "steps": {"with a saddle": 156, "with no saddle on their lowest proposed path": 4, "with an estimated top": 4}, "layers": 17}, "how_steps_are_given": "Each functional's list is the reaction energy and the barrier (electronic, in eV), and log10 of the rate constant per second at 200, 300 and 400 °C. All are for the bare face, and count from reactants that lie apart, so crowding changes them. A rate is the constant times each reactant's coverage, and a landing's is for one site at its dose's pressure. The bonds and the prefactor are rev-vdW-DF2's, and the prefactor goes with the electronic barrier at 300 °C. The lists of fastest steps rank only scissions, chosen transfers and desorption, and not additions or most other reverse steps, which may be faster.", "cycle": {"simulation": "rev-vdW-DF2's at 250 °C", "outcome": "self-limited growth", "its last cycle's balance for each Ru atom, to two figures, without traces but with side reactions, which an endless supply of gas can make huge": "Ru(acac)2(CO)2(g) + 8 O2(g) → Ru(s) + 10 CO2(g) + 2 CO(g) + 7 H2(g)", "route": "One closed route along that cycle's net flows, for one unit of Ru. Others run beside it, so its net reaction needn't be the balance. On balance this route takes up no NH3.", "net": {"reaction": "Ru(acac)2(CO)2(g) + 9 O2(g) → Ru(s) + 12 CO2(g) + 7 H2(g)", "electronic energy, and free energy at 200, 300 and 400 °C with each gas at 1 bar, in eV": {"rev-vdW-DF2": [-34.27, -40.48, -41.54, -42.61], "r²SCAN+rVV10": [-33.02, -39.23, -40.29, -41.36], "optB88-vdW": [-34.25, -40.47, -41.52, -42.59], "RPBE": [-34.73, -40.95, -42.0, -43.07]}, "agreement": "The functionals agree on the sign at 300 °C, where they differ by up to 1.71 eV, or 4% of its mean size.", "by_other_methods": {"about": "Enthalpy at 298 K, partly from measurement. The gases and the solid's free atoms are in each method, in Gaussians, with rev-vdW-DF2's vibrations. The atoms condense by their elements' measured enthalpies of sublimation (CRC Handbook, 2000), and a compound forms from its elements in rev-vdW-DF2. It has no spin–orbit coupling, whose lowering of a heavy atom would put deposition further downhill. No rate or simulation uses it. Against the tabulated enthalpies of 12 reductions of gaseous halides and oxides by H₂, the mean absolute error was 0.46 eV (20% of the mean size) in ωB97M-V, 0.55 (23%) in ωB97M(2) and 0.35 (15%) in CCSD(T). So ωB97M-V missed our pass mark (0.5 eV and 15%). On the 26 reactions by which the slabs' methods were checked, the mean absolute error was 0.72 eV (21% of the mean size) in ωB97M-V, 0.85 (25%) in ωB97M(2) and 0.32 (9.4%) in CCSD(T). On the 3 that burn ligands, the mean absolute error was 1.68 eV (2.7% of the mean size) in ωB97M-V, 1.68 (2.7%) in ωB97M(2) and 0.32 (2.1%) in CCSD(T) (on the 1 that gave a value). No scored case had Rh or Ir.", "enthalpy_at_25_°C_eV": {"CCSD(T)": -37.23, "ωB97M-V": -36.69, "ωB97M(2)": -36.55}}}, "doses": [{"dose": "Ru(acac)2(CO)2", "sum": "Ru(acac)2(CO)2(g) + 2 O* → Ru(s) + 2 CO2(g) + 4 CCO* + 6 H2(g) + 2 CH*", "steps": [{"step": "Ru(acac)2(CO)2(g) → Ru(acac)2(CO)2*", "rev-vdW-DF2": [-2.88, 0.0, 3.6, 3.6, 3.6], "r²SCAN+rVV10": [-3.7, 0.0, 3.6, 3.6, 3.6], "optB88-vdW": [-2.76, 0.0, 3.6, 3.6, 3.6], "RPBE": [0.52, 0.52, -9.6, -8.7, -8.1]}, {"step": "Ru(acac)2(CO)2* → Ru(CH3C(O)CHC(CH2)O)(acac)(CO)2* + H*", "rev-vdW-DF2": [-1.63, 0.04, 13.0, 13.1, 13.1], "r²SCAN+rVV10": [-1.8, 0.05, 13.0, 13.1, 13.1], "optB88-vdW": [-1.52, 0.07, 13.0, 13.0, 13.0], "RPBE": [-0.78, 0.06, 13.0, 13.0, 13.1], "bonds_at_the_saddle": "C–H 1.41 Å", "log10_prefactor": 13.4}, {"step": "Ru(CH3C(O)CHC(CH2)O)(acac)(CO)2* → Ru(acac)(CO)2* + CH3C(O)CHC(CH2)O*", "note": "Its lowest proposed path had no saddle. Any further barrier is the height of a pose on that path over the lowest one.", "rev-vdW-DF2": [-0.63, 0.51, 7.4, 8.4, 9.0], "r²SCAN+rVV10": [-0.58, 0.58, 6.7, 7.7, 8.5], "optB88-vdW": [-0.45, 0.52, 7.3, 8.3, 8.9], "RPBE": [-0.52, 0.57, 6.7, 7.8, 8.5], "log10_prefactor": 12.8}, {"step": "Ru(acac)(CO)2* → Ru(acac)(CO)* + CO*", "rev-vdW-DF2": [0.14, 0.37, 10.6, 11.3, 11.9], "r²SCAN+rVV10": [0.18, 0.37, 10.5, 11.3, 11.8], "optB88-vdW": [-0.04, 0.27, 11.5, 12.1, 12.5], "RPBE": [-0.89, 0.07, 13.0, 13.1, 13.1], "bonds_at_the_saddle": "Ru–C 2.89 Å", "log10_prefactor": 14.5}, {"step": "Ru(acac)(CO)* → Ru(acac)* + CO*", "rev-vdW-DF2": [0.16, 0.18, 10.5, 10.7, 10.9], "r²SCAN+rVV10": [0.18, 0.18, 11.6, 11.6, 11.6], "optB88-vdW": [0.14, 0.27, 9.5, 9.9, 10.2], "RPBE": [0.0, 0.83, 3.6, 5.0, 6.0], "bonds_at_the_saddle": "Ru–C 2.34 Å", "log10_prefactor": 12.3}, {"step": "Ru(acac)* → Ru(CH3C(O)CHC(CH2)O)* + H*", "rev-vdW-DF2": [-0.72, 0.23, 10.7, 10.9, 11.0], "r²SCAN+rVV10": [-0.91, 0.08, 12.4, 12.2, 12.1], "optB88-vdW": [-0.56, 0.43, 8.6, 9.2, 9.5], "RPBE": [0.11, 1.06, 1.9, 3.6, 4.8], "bonds_at_the_saddle": "C–H 1.39 Å", "log10_prefactor": 12.9}, {"step": "Ru(CH3C(O)CHC(CH2)O)* → Ru* + CH3C(O)CHC(CH2)O*", "rev-vdW-DF2": [-0.05, 0.51, 7.1, 8.0, 8.7], "r²SCAN+rVV10": [-0.1, 0.51, 7.1, 8.0, 8.7], "optB88-vdW": [0.04, 0.51, 7.1, 8.0, 8.7], "RPBE": [0.18, 0.55, 6.7, 7.7, 8.4], "bonds_at_the_saddle": "Ru–O 2.33 Å", "log10_prefactor": 12.5}, {"step": "CH3C(O)CHC(CH2)O* → CH2C(O)CHC(CH2)O* + H*", "times": "2", "rev-vdW-DF2": [-0.6, 0.17, 11.9, 12.1, 12.2], "r²SCAN+rVV10": [-0.65, 0.18, 11.8, 12.0, 12.1], "optB88-vdW": [-0.53, 0.25, 11.0, 11.3, 11.5], "RPBE": [-0.47, 0.27, 10.9, 11.2, 11.4], "bonds_at_the_saddle": "C–H 1.44 Å", "log10_prefactor": 13.5}, {"step": "CH2C(O)CHC(CH2)O* → CH2C(O)CHC(CH)O* + H*", "times": "2", "rev-vdW-DF2": [0.43, 0.96, 4.6, 6.2, 7.2], "r²SCAN+rVV10": [0.42, 0.98, 4.4, 6.0, 7.1], "optB88-vdW": [0.56, 1.09, 3.3, 5.0, 6.3], "RPBE": [0.59, 1.13, 2.9, 4.7, 6.0], "bonds_at_the_saddle": "C–H 1.65 Å", "log10_prefactor": 14.6}, {"step": "CH2C(O)CHC(CH)O* → CH2C(O)CHC(C)O* + H*", "times": "2", "rev-vdW-DF2": [-0.2, 0.45, 9.4, 10.1, 10.6], "r²SCAN+rVV10": [-0.29, 0.41, 9.9, 10.5, 10.9], "optB88-vdW": [-0.16, 0.5, 8.9, 9.7, 10.2], "RPBE": [-0.2, 0.45, 9.4, 10.1, 10.5], "bonds_at_the_saddle": "C–H 1.62 Å", "log10_prefactor": 14.0}, {"step": "CH2C(O)CHC(C)O* → CH2C(CH)O* + CCO*", "times": "2", "rev-vdW-DF2": [0.13, 0.92, 5.1, 6.7, 7.9], "r²SCAN+rVV10": [0.21, 1.06, 3.6, 5.5, 6.9], "optB88-vdW": [0.12, 0.91, 5.2, 6.8, 8.0], "RPBE": [-0.25, 0.66, 7.9, 9.1, 9.9], "bonds_at_the_saddle": "C–C 1.93 Å", "log10_prefactor": 14.9}, {"step": "CH2C(CH)O* → CH2C(C)O* + H*", "times": "2", "rev-vdW-DF2": [-0.27, 0.37, 10.2, 10.7, 11.1], "r²SCAN+rVV10": [-0.33, 0.36, 10.3, 10.8, 11.2], "optB88-vdW": [-0.23, 0.41, 9.7, 10.3, 10.8], "RPBE": [-0.22, 0.41, 9.7, 10.3, 10.8], "bonds_at_the_saddle": "C–H 1.61 Å", "log10_prefactor": 14.0}, {"step": "CH2C(C)O* → CCO* + CH2*", "times": "2", "rev-vdW-DF2": [-0.27, 0.54, 8.8, 9.7, 10.3], "r²SCAN+rVV10": [-0.24, 0.63, 7.9, 9.0, 9.7], "optB88-vdW": [-0.24, 0.61, 8.1, 9.1, 9.8], "RPBE": [-0.49, 0.41, 10.3, 10.9, 11.3], "bonds_at_the_saddle": "C–C 1.91 Å", "log10_prefactor": 14.5}, {"step": "CO* + O* → CO2*", "times": "2", "rev-vdW-DF2": [1.39, 1.67, -4.9, -1.8, 0.4], "r²SCAN+rVV10": [1.45, 1.85, -6.7, -3.3, -0.9], "optB88-vdW": [1.46, 1.68, -5.0, -1.9, 0.3], "RPBE": [1.5, 1.68, -4.9, -1.8, 0.3], "bonds_at_the_saddle": "O–C 1.69 Å", "log10_prefactor": 12.9}, {"step": "CO2* → CO2(g)", "times": "2", "rev-vdW-DF2": [0.5, 0.5, 10.9, 11.8, 12.4], "r²SCAN+rVV10": [0.74, 0.74, 8.3, 9.7, 10.6], "optB88-vdW": [0.45, 0.45, 11.4, 12.2, 12.8], "RPBE": [-0.37, 0.0, 13.0, 13.1, 13.1], "log10_prefactor": 16.2}, {"step": "CH2* → CH* + H*", "times": "2", "rev-vdW-DF2": [-0.59, 0.07, 12.9, 12.9, 13.0], "r²SCAN+rVV10": [-0.65, 0.06, 13.0, 13.0, 13.0], "optB88-vdW": [-0.57, 0.08, 12.7, 12.8, 12.8], "RPBE": [-0.55, 0.07, 12.8, 12.9, 12.9], "bonds_at_the_saddle": "C–H 1.50 Å", "log10_prefactor": 13.5}, {"step": "2 H* → H2*, with no saddle by assumption", "times": "6", "note": "Many starts of H2* fell apart as they relaxed on the learned potential PET-MAD, so the simulation lets it split and rejoin with no saddle, beside any path that has one. DFT didn't test that.", "reaction_energy_eV": {"rev-vdW-DF2": 0.71, "r²SCAN+rVV10": 0.77, "optB88-vdW": 0.67, "RPBE": 0.66}}, {"step": "H2* → H2(g)", "times": "6", "rev-vdW-DF2": [0.52, 0.52, 9.1, 9.9, 10.5], "r²SCAN+rVV10": [0.69, 0.69, 7.3, 8.5, 9.3], "optB88-vdW": [0.44, 0.44, 9.9, 10.6, 11.1], "RPBE": [0.28, 0.28, 11.6, 12.0, 12.3], "log10_prefactor": 14.5}, {"step": "Ru* → Ru(s)", "reaction_energy_eV": {"rev-vdW-DF2": -1.34, "r²SCAN+rVV10": -1.37, "optB88-vdW": -1.26, "RPBE": -1.24}}]}, {"dose": "O2", "sum": "4 CCO* + 9 O2(g) + 2 CH* → 10 CO2(g) + H2(g) + 2 O*", "steps": [{"step": "CCO* → CO* + C*", "times": "4", "rev-vdW-DF2": [-0.63, 0.38, 9.0, 9.6, 10.0], "r²SCAN+rVV10": [-0.81, 0.31, 9.7, 10.2, 10.6], "optB88-vdW": [-0.62, 0.43, 8.4, 9.2, 9.7], "RPBE": [-0.59, 0.44, 8.4, 9.1, 9.6], "bonds_at_the_saddle": "C–C 1.76 Å", "log10_prefactor": 13.0}, {"step": "O2(g) → O2*", "times": "9", "rev-vdW-DF2": [-1.0, 0.0, 5.2, 5.1, 5.1], "r²SCAN+rVV10": [-0.82, 0.0, 5.2, 5.1, 5.1], "optB88-vdW": [-1.02, 0.0, 5.2, 5.1, 5.1], "RPBE": [-0.36, 0.0, 5.2, 5.0, 4.7]}, {"step": "O2* → 2 O*, with no saddle by assumption", "times": "9", "note": "Many starts of O2* fell apart as they relaxed on the learned potential PET-MAD, so the simulation lets it split and rejoin with no saddle, beside any path that has one. DFT didn't test that.", "reaction_energy_eV": {"rev-vdW-DF2": -5.12, "r²SCAN+rVV10": -5.59, "optB88-vdW": -5.11, "RPBE": -4.73}}, {"step": "CH* → C* + H*", "times": "2", "rev-vdW-DF2": [0.05, 0.84, 5.2, 6.6, 7.6], "r²SCAN+rVV10": [-0.04, 0.82, 5.4, 6.8, 7.8], "optB88-vdW": [0.11, 0.9, 4.6, 6.1, 7.2], "RPBE": [0.12, 0.9, 4.7, 6.2, 7.2], "bonds_at_the_saddle": "C–H 1.62 Å", "log10_prefactor": 14.1}, {"step": "C* + O* → CO*", "times": "6", "rev-vdW-DF2": [0.25, 2.28, -10.4, -6.1, -3.2], "r²SCAN+rVV10": [0.44, 2.51, -12.7, -8.1, -4.8], "optB88-vdW": [0.18, 2.3, -10.6, -6.3, -3.3], "RPBE": [-0.21, 2.21, -9.6, -5.5, -2.6], "bonds_at_the_saddle": "C–O 1.77 Å", "log10_prefactor": 13.9}, {"step": "CO* + O* → CO2*", "times": "10", "values": "as above"}, {"step": "CO2* → CO2(g)", "times": "10", "values": "as above"}, {"step": "2 H* → H2*, with no saddle by assumption", "values": "as above"}, {"step": "H2* → H2(g)", "values": "as above"}]}]}, "competing_reactions": {"fastest_steps_of_each_reactant_and_ligand": {"Ru(acac)2(CO)2*": [{"step": "Ru(acac)2(CO)2* → Ru(CH3C(O)CHC(CH2)O)(acac)(CO)2* + H*", "values": "as above"}, {"step": "Ru(acac)2(CO)2* → Ru(acac)2(CO)* + CO*", "rev-vdW-DF2": [-1.41, 0.1, 11.3, 11.6, 11.8], "r²SCAN+rVV10": [-1.51, 0.24, 9.8, 10.4, 10.8], "optB88-vdW": [-1.33, 0.02, 12.2, 12.3, 12.4], "RPBE": [-0.73, 0.04, 12.0, 12.2, 12.3], "bonds_at_the_saddle": "Ru–C 2.38 Å", "log10_prefactor": 12.5}, {"step": "Ru(acac)2(CO)2* → Ru(acac)(CO)2* + acac*", "note": "Its top is the highest of several saddles.", "rev-vdW-DF2": [-1.73, 0.7, 5.7, 7.0, 8.0], "r²SCAN+rVV10": [-1.67, 0.76, 5.0, 6.5, 7.6], "optB88-vdW": [-1.52, 0.62, 6.5, 7.7, 8.6], "RPBE": [-0.88, 0.78, 4.8, 6.3, 7.4], "bonds_at_the_saddle": "Ru–O 2.09 Å", "log10_prefactor": 13.2}, {"step": "Ru(acac)2(CO)2* → Ru(acac)2(CO)2(g)", "rev-vdW-DF2": [2.88, 2.88, -10.0, -4.5, -0.7], "r²SCAN+rVV10": [3.7, 3.7, -18.8, -11.7, -6.8], "optB88-vdW": [2.76, 2.76, -8.8, -3.5, 0.2], "RPBE": [-0.52, 0.0, 13.0, 13.1, 13.1], "log10_prefactor": 20.8}], "O2*": [{"step": "O2* → 2 O*", "note": "Its lowest proposed path had no saddle. Any further barrier is the height of a pose on that path over the lowest one.", "rev-vdW-DF2": [-5.12, 0.0, 13.0, 13.1, 13.1], "r²SCAN+rVV10": [-5.59, 0.0, 13.0, 13.1, 13.1], "optB88-vdW": [-5.11, 0.0, 13.0, 13.1, 13.1], "RPBE": [-4.73, 0.0, 13.0, 13.1, 13.1], "log10_prefactor": 13.1}, {"step": "O2* → O2(g)", "rev-vdW-DF2": [1.0, 1.0, 5.8, 7.5, 8.7], "r²SCAN+rVV10": [0.82, 0.82, 7.7, 9.1, 10.1], "optB88-vdW": [1.02, 1.02, 5.5, 7.3, 8.5], "RPBE": [0.36, 0.36, 12.6, 13.1, 13.1], "log10_prefactor": 16.3}], "NH3*": [{"step": "NH3* → NH3(g)", "rev-vdW-DF2": [1.19, 1.19, 3.7, 5.6, 7.0], "r²SCAN+rVV10": [1.3, 1.3, 2.4, 4.6, 6.1], "optB88-vdW": [1.17, 1.17, 3.9, 5.8, 7.2], "RPBE": [0.64, 0.64, 9.5, 10.4, 11.1], "log10_prefactor": 16.1}, {"step": "acac* + NH3* → Hacac* + NH2*", "rev-vdW-DF2": [0.41, 1.04, 1.7, 3.4, 4.7], "r²SCAN+rVV10": [0.44, 1.08, 1.2, 3.1, 4.4], "optB88-vdW": [0.43, 1.03, 1.7, 3.5, 4.8], "RPBE": [0.47, 1.14, 0.6, 2.6, 4.0], "bonds_at_the_saddle": "N–H 1.87 Å, O–H 1.01 Å", "log10_prefactor": 12.6}, {"step": "NH3* + O* → NH2* + OH*", "rev-vdW-DF2": [0.55, 1.15, 1.0, 3.0, 4.4], "r²SCAN+rVV10": [0.57, 1.22, 0.3, 2.4, 3.9], "optB88-vdW": [0.58, 1.14, 1.1, 3.1, 4.5], "RPBE": [0.66, 1.13, 1.2, 3.2, 4.6], "bonds_at_the_saddle": "N–H 2.07 Å, H–O 0.99 Å", "log10_prefactor": 13.1}, {"step": "NH3* → NH2* + H*", "rev-vdW-DF2": [-0.18, 1.21, 1.0, 3.0, 4.4], "r²SCAN+rVV10": [-0.24, 1.24, 0.7, 2.8, 4.2], "optB88-vdW": [-0.12, 1.27, 0.4, 2.5, 3.9], "RPBE": [-0.01, 1.36, -0.6, 1.7, 3.2], "bonds_at_the_saddle": "N–H 1.42 Å", "log10_prefactor": 13.7}], "acac*": [{"step": "acac* → CH3C(O)CHC(CH2)O* + H*", "rev-vdW-DF2": [-0.54, 0.24, 12.0, 12.2, 12.4], "r²SCAN+rVV10": [-0.72, 0.12, 13.0, 13.1, 13.1], "optB88-vdW": [-0.45, 0.34, 11.0, 11.4, 11.7], "RPBE": [-0.41, 0.34, 11.0, 11.4, 11.7], "bonds_at_the_saddle": "C–H 1.43 Å", "log10_prefactor": 14.4}, {"step": "acac* + NH3* → Hacac* + NH2*", "values": "as above"}, {"step": "acac* + O* → CH3C(O)CHC(CH2)O* + OH*", "rev-vdW-DF2": [0.19, 1.3, 1.2, 3.3, 4.8], "r²SCAN+rVV10": [0.09, 1.3, 1.2, 3.3, 4.8], "optB88-vdW": [0.24, 1.4, 0.1, 2.4, 4.0], "RPBE": [0.25, 1.36, 0.6, 2.8, 4.4], "bonds_at_the_saddle": "C–H 1.44 Å, H–O 1.39 Å", "log10_prefactor": 14.8}], "CO*": [{"step": "CO* → CO(g)", "rev-vdW-DF2": [2.03, 2.03, -5.3, -1.7, 0.8], "r²SCAN+rVV10": [2.22, 2.22, -7.3, -3.4, -0.6], "optB88-vdW": [1.99, 1.99, -4.8, -1.3, 1.1], "RPBE": [1.65, 1.65, -1.2, 1.7, 3.7], "log10_prefactor": 16.2}, {"step": "CO* → C* + O*", "rev-vdW-DF2": [-0.25, 2.03, -8.7, -5.1, -2.5], "r²SCAN+rVV10": [-0.44, 2.07, -9.1, -5.4, -2.8], "optB88-vdW": [-0.18, 2.13, -9.8, -5.9, -3.2], "RPBE": [0.21, 2.42, -12.9, -8.5, -5.4], "bonds_at_the_saddle": "C–O 1.77 Å", "log10_prefactor": 12.8}]}, "the_precursor_alone": {"about": "One dose and purge of the precursor on the clean face at 400 °C, in rev-vdW-DF2's simulation.", "gases_given_off_less_taken_up_per_nm2": {"H2(g)": 13, "CO(g)": 11, "Ru(acac)2(CO)2(g)": -1.9}, "left_on_each_nm2": {"C2*": 5.2, "C*": 0.55, "CHC*": 0.12, "CH*": 0.067}, "one_of_its_routes": "Ru(acac)2(CO)2(g) → Ru(s) + 6 CO(g) + 7 H2(g) + 3 C2*", "steps": [{"step": "Ru(acac)2(CO)2(g) → Ru(acac)2(CO)2*", "values": "as above"}, {"step": "Ru(acac)2(CO)2* → Ru(CH3C(O)CHC(CH2)O)(acac)(CO)2* + H*", "values": "as above"}, {"step": "Ru(CH3C(O)CHC(CH2)O)(acac)(CO)2* → Ru(acac)(CO)2* + CH3C(O)CHC(CH2)O*", "values": "as above"}, {"step": "Ru(acac)(CO)2* → Ru(acac)(CO)* + CO*", "values": "as above"}, {"step": "Ru(acac)(CO)* → Ru(acac)* + CO*", "values": "as above"}, {"step": "Ru(acac)* → Ru(CH3C(O)CHC(CH2)O)* + H*", "values": "as above"}, {"step": "Ru(CH3C(O)CHC(CH2)O)* → Ru* + CH3C(O)CHC(CH2)O*", "values": "as above"}, {"step": "CH3C(O)CHC(CH2)O* → CH2C(O)CHC(CH2)O* + H*", "times": "2", "values": "as above"}, {"step": "CH2C(O)CHC(CH2)O* → CH2C(O)CHC(CH)O* + H*", "times": "2", "values": "as above"}, {"step": "CH2C(O)CHC(CH)O* → CH2C(O)CHC(C)O* + H*", "times": "2", "values": "as above"}, {"step": "CH2C(O)CHC(C)O* → CH2C(CH)O* + CCO*", "times": "2", "values": "as above"}, {"step": "CH2C(CH)O* → CH2C(C)O* + H*", "times": "2", "values": "as above"}, {"step": "CH2C(C)O* → CCO* + CH2*", "times": "2", "values": "as above"}, {"step": "CCO* → CO* + C*", "times": "4", "values": "as above"}, {"step": "CO* → CO(g)", "times": "6", "values": "as above"}, {"step": "CH2* → CH* + H*", "times": "2", "values": "as above"}, {"step": "Ru* → Ru(s)", "values": "as above"}, {"step": "CH* + C* → CHC*", "times": "3", "rev-vdW-DF2": [0.3, 1.35, -1.4, 1.1, 2.9], "r²SCAN+rVV10": [0.41, 1.48, -2.8, 0.0, 1.9], "optB88-vdW": [0.32, 1.36, -1.5, 1.1, 2.8], "RPBE": [0.26, 1.31, -0.9, 1.5, 3.2], "bonds_at_the_saddle": "C–C 2.12 Å", "log10_prefactor": 13.0}, {"step": "CHC* → C2* + H*", "times": "3", "rev-vdW-DF2": [0.48, 1.31, 0.7, 2.9, 4.5], "r²SCAN+rVV10": [0.42, 1.31, 0.7, 2.9, 4.5], "optB88-vdW": [0.52, 1.35, 0.3, 2.6, 4.2], "RPBE": [0.55, 1.37, 0.0, 2.4, 4.0], "bonds_at_the_saddle": "C–H 1.60 Å", "log10_prefactor": 14.4}, {"step": "C* + H* → CH*", "rev-vdW-DF2": [-0.05, 0.79, 4.9, 6.4, 7.5], "r²SCAN+rVV10": [0.04, 0.86, 4.2, 5.8, 7.0], "optB88-vdW": [-0.11, 0.79, 5.0, 6.4, 7.5], "RPBE": [-0.12, 0.78, 5.1, 6.6, 7.6], "bonds_at_the_saddle": "C–H 1.62 Å", "log10_prefactor": 13.4}, {"step": "2 H* → H2*, with no saddle by assumption", "times": "7", "values": "as above"}, {"step": "H2* → H2(g)", "times": "7", "values": "as above"}]}, "by_thermodynamics": {"about": "Each reactant's most favourable overall reaction by itself or with the film, whatever its rate, among the calculated solids and this network's gases, by rev-vdW-DF2's free energy at 300 °C.", "Ru(acac)2(CO)2": {"reaction": "Ru(acac)2(CO)2(g) → Ru(s) + 11/2 C(s) + 3 CO2(g) + 7/2 CH4(g)", "electronic energy, and free energy at 200, 300 and 400 °C with each gas at 1 bar, in eV": {"rev-vdW-DF2": [-3.04, -6.67, -7.35, -8.02], "r²SCAN+rVV10": [-2.85, -6.47, -7.16, -7.82], "optB88-vdW": [-2.87, -6.49, -7.18, -7.85], "RPBE": [-3.36, -6.99, -7.67, -8.34]}, "agreement": "The functionals agree on the sign at 300 °C, where they differ by up to 0.51 eV, or 7% of its mean size."}, "O2": {"reaction": "Ru(s) + O2(g) → RuO2(s)", "electronic energy, and free energy at 200, 300 and 400 °C with each gas at 1 bar, in eV": {"rev-vdW-DF2": [-3.52, -2.56, -2.37, -2.18], "r²SCAN+rVV10": [-3.73, -2.77, -2.58, -2.4], "optB88-vdW": [-3.79, -2.83, -2.64, -2.45], "RPBE": [-2.5, -1.54, -1.35, -1.16]}, "agreement": "The functionals agree on the sign at 300 °C, where they differ by up to 1.29 eV, or 58% of its mean size."}, "NH3": {"reaction": "NH3(g) → 3/2 H2(g) + 1/2 N2(g)", "electronic energy, and free energy at 200, 300 and 400 °C with each gas at 1 bar, in eV": {"rev-vdW-DF2": [0.84, -0.01, -0.12, -0.24], "r²SCAN+rVV10": [0.99, 0.14, 0.03, -0.09], "optB88-vdW": [0.77, -0.08, -0.19, -0.31], "RPBE": [0.8, -0.05, -0.16, -0.28]}, "agreement": "The functionals disagree on the sign at 300 °C, where they differ by up to 0.22 eV, or 176% of its mean size."}}, "decomposition_in_the_gas": {"method": "Single points in Gaussian bases in our DFT code, on PBE0-D3(BJ) structures, for the single steps that a search with the learned potential OrbMol-v2 found likeliest. Saddles have transition-state theory's rates, and bonds that break without one a ceiling, from rejoining at every collision. The rates are for 10 Pa of the vapour in 100 Pa of N2, and are forward ones alone, so less is lost where the products rejoin. Surfaces, chains and routes of several steps aren't counted, and can be far faster. Against 5 measured rates of silanes' and aluminium alkyls' eliminations at high pressure, the rates were off by a mean factor of 18.1 in ωB97M-V, 19.8 in PBE0-D3(BJ) and 86.0 in r²SCAN-D4. As free-energy barriers, in ωB97M-V, 8 differences between them of over 0.2 eV (0.68 on average) were 29% off, and 100% had the right sign. So ωB97M-V missed our pass mark (tenfold, with differences under 50% off and 85% right in sign). No transition metal's rate was checked, nor the slowing at low pressure. These rates aren't in the simulation.", "Ru(acac)2(CO)2": {"fastest_at_400_°C": "Ru(acac)2(CO)2 → Ru(acac)2(CO) + CO", "log10 of a ceiling on the calculated channels' forward rate per second at 200, 300 and 400 °C": {"ωB97M-V": [0.8, 3.8, 5.8], "PBE0-D3(BJ)": [-1.2, 2.2, 4.5], "r²SCAN-D4": [-3.8, 0.0, 2.6], "ωB97M(2)": [-1.1, 2.2, 4.6], "CCSD(T)": [-0.4, 2.8, 5.1]}}, "O2": {"fastest_at_400_°C": "O2 → 2 O", "log10 of a ceiling on the calculated channels' forward rate per second at 200, 300 and 400 °C": {"ωB97M-V": [-48.3, -38.7, -32.0], "PBE0-D3(BJ)": [-49.1, -39.4, -32.5], "r²SCAN-D4": [-51.4, -41.2, -34.1], "ωB97M(2)": [-47.9, -38.4, -31.7], "CCSD(T)": [-45.8, -36.6, -30.2]}}, "NH3": {"fastest_at_400_°C": "NH3 → NH2 + H", "log10 of a ceiling on the calculated channels' forward rate per second at 200, 300 and 400 °C": {"ωB97M-V": [-38.2, -29.6, -23.6], "PBE0-D3(BJ)": [-36.8, -28.6, -22.7], "r²SCAN-D4": [-36.3, -28.1, -22.3], "ωB97M(2)": [-38.4, -29.8, -23.8], "CCSD(T)": [-37.9, -29.4, -23.5]}}}}, "simulated_growth": {"about": "Simulated every 25 °C. Growth is the metal's atoms a nm² in the last cycle, and counts from 0.15. It's unlimited, as in chemical vapour deposition, if it's over 30 or if a dose of the precursor by itself still deposits over a quarter as much after 200 to 1,900 s of it, on the shared steps, which lack any traps or routes that this cycle's add. That deposit may then still be changing, by tenfold or more. What one reactant deposits otherwise is named at about that share, and etching is a net loss of the metal. Such rates assume an endless supply of gas. Self-limited growth needn't be saturated, since the cycle may clear the residues that stop a reactant by itself. A window is where growth is self-limited, the metal's share of the deposit is within 9 at.% of the film's, the precursor doesn't go on depositing with its residues, and no foreign solid is named. One is named only if it's favoured at the end of every dose (in unlimited growth, of the precursor's), among the elements and the incomplete set of compounds, nearly all binary, that were calculated. The face also has to hold over one atom a nm² of each of its foreign elements, even if only in whole ligands, so a solid may be favoured within a window too. Of several, the one that gains most for each of its atoms is named, though another may be more stable. All four functionals put every checked deposition from a halide, a carbonyl or RuO4 too far uphill, by about half of its enthalpy's mean size, so a lack of growth, or etching, may be false even where they agree.", "doubt": "The precursor's carbon has no sink in the model's main runs, so any that stays shuts the face, and limits the growth by assumption. A lack of deposition by the precursor alone, or a window's upper end, is therefore no sign that it's stable. In the other limit, if its carbon can also become graphite with no barrier, which may be too easy, the precursor alone first goes on depositing at 175 °C in rev-vdW-DF2. Only bare C atoms and chains become graphite, so any other fragments can jam the face, and delay that by over 100 K. RuO2 leaves as fast as its vapour pressure in the model allows at 500 °C in RPBE. That rate is an upper bound, and the pressure can be several powers of ten off, so any etching, onset or end of growth there is unsure. Up to 400 °C the film is etched as RuO4 in only some functionals (350 to 400 °C in RPBE), so that may be their error. Whether rev-vdW-DF2 has a window rests on which adsorbates are assumed to crowd each other.", "rev-vdW-DF2": {"outcomes": {"50 to 75 °C": "no growth of Ru, with solid RuO2 favoured", "100 to 650 °C": "self-limited growth"}, "°C": [100, 150, 200, 250, 300, 350, 400], "Ru in a cycle": [0.95, 1.8, 2.0, 2.1, 2.4, 2.6, 3.0], "Ru from the precursor alone, with no sink for its carbon": [0, 0, 0, 0, 0, 0, 0], "Ru from the precursor alone, if its residues can form solids, and its carbon graphite, with no barrier": [0, 0.061, 2.5, 49, 460, 2900, 14000], "still_changing_in_the_last_cycle": "100 °C", "earlier_cycles_that_did_grow_where_the_last_doesn't,_if_ten_or_more": {"75 °C": 68}, "C left in broken ligands by its first dose": [12, 14, 18, 14, 12, 12, 11], "at_75_°C_where_the_cycles_give_no_growth": {"left_on_each_nm2": {"O*": 16, "H*": 1.9, "RuO(acac)*": 1.1, "Ru(CH3C(O)CHC(CH2)O)(acac)*": 0.56}}}, "r²SCAN+rVV10": {"outcomes": {"50 to 100 °C": "no growth of Ru, with solid RuO2 favoured", "125 °C": "self-limited growth, with solid RuO2 favoured", "150 to 650 °C": "self-limited growth"}, "°C": [100, 150, 200, 250, 300, 350, 400], "Ru in a cycle": [0, 1.5, 1.8, 1.9, 2.3, 2.8, 3.0], "Ru from the precursor alone, with no sink for its carbon": [0, 0, 0, 0, 0, 0, 0], "Ru from the precursor alone, if its residues can form solids, and its carbon graphite, with no barrier": [0, 0.011, 0.47, 11, 160, 1400, 8300], "C left in broken ligands by its first dose": [13, 12, 16, 16, 12, 12, 12], "at_100_°C_where_the_cycles_give_no_growth": {"left_on_each_nm2": {"O*": 16, "H*": 3.6, "RuO(acac)*": 2.0}}}, "optB88-vdW": {"outcomes": {"50 to 125 °C": "no growth of Ru, with solid RuO2 favoured", "150 to 650 °C": "self-limited growth"}, "°C": [100, 150, 200, 250, 300, 350, 400], "Ru in a cycle": [0, 1.4, 1.9, 2.1, 2.4, 2.7, 2.9], "Ru from the precursor alone, with no sink for its carbon": [0, 0, 0, 0, 0, 0, 0], "Ru from the precursor alone, if its residues can form solids, and its carbon graphite, with no barrier": [0, 0.21, 8.0, 130, 960, 4900, 22000], "earlier_cycles_that_did_grow_where_the_last_doesn't,_if_ten_or_more": {"100 °C": 11, "125 °C": 15}, "C left in broken ligands by its first dose": [12, 15, 17, 12, 12, 11, 11], "at_125_°C_where_the_cycles_give_no_growth": {"left_on_each_nm2": {"O*": 16, "RuO(acac)*": 1.9, "Ru(CH3C(O)CHC(CH2)O)(acac)*": 0.079}, "most_limiting_step": "The face is still slowly filling with O, of which the doses remove less than they bring."}}, "RPBE": {"outcomes": {"50 to 300 °C": "no growth of Ru, with solid RuO2 favoured", "325 to 650 °C": "etching"}, "°C": [100, 150, 200, 250, 300, 350, 400], "Ru in a cycle": [0, 0, 0, 0, -0.0096, -1.1, -1.2], "Ru from the precursor alone, with no sink for its carbon": [0, 0, 0, 0, 0, 0, 0], "Ru from the precursor alone, if its residues can form solids, and its carbon graphite, with no barrier": [0, 0, 0, 0, 0, 0, 0], "C left in broken ligands by its first dose": [0, 0, 0, 0, 0, 0, 0], "at_300_°C_where_the_cycles_give_no_growth": {"left_on_each_nm2": {"O*": 14}}}, "rev-vdW-DF2, if every adsorbate crowds every other": {"50 to 175 °C": "no growth of Ru, with solid RuO2 favoured", "200 to 275 °C": "no growth of Ru, with solid C favoured", "300 to 500 °C": "no growth of Ru, with solid RuO2 favoured", "525 °C": "no growth of Ru", "550 to 575 °C": "etching", "600 to 650 °C": "self-limited growth"}}, "one_simulated_cycle": {"about": "Cycle 3 of rev-vdW-DF2's simulation at 250 °C, on each nm². Only the largest amounts are given.", "doses": [{"dose": "Ru(acac)2(CO)2", "gases_given_off_less_taken_up": {"H2(g)": 11, "CO2(g)": 7.7, "CO(g)": 4.2, "Ru(acac)2(CO)2(g)": -2.1, "H2O(g)": 0.018}, "left_after_its_purge": {"O*": 7.2, "CH*": 3.3, "CHC*": 2.8, "CCO*": 1.4, "C2*": 0.47, "C*": 0.33}}, {"dose": "O2", "gases_given_off_less_taken_up": {"O2(g)": -16, "CO2(g)": 13, "H2(g)": 3.0, "H2O(g)": 0.035}, "left_after_its_purge": {"O*": 16}}, {"dose": "NH3", "gases_given_off_less_taken_up": {}, "left_after_its_purge": {"O*": 16}}]}, "simulated_window_up_to_400_°C": {"rev-vdW-DF2": "100 to 400 °C", "r²SCAN+rVV10": "150 to 400 °C", "optB88-vdW": "150 to 400 °C", "RPBE": "none", "agreement": "The functionals disagree on whether there is one.", "rev-vdW-DF2, if every adsorbate crowds every other": "none", "what the precursor's own deposition leaves of each window if its carbon can also become graphite with no barrier": {"rev-vdW-DF2": "100 to 175 °C", "r²SCAN+rVV10": "150 to 175 °C", "optB88-vdW": "150 °C"}, "caveat": "Within rev-vdW-DF2's window, a long dose of the precursor by itself favours solid C. It might go on decomposing on that solid, which the model can't show, so a real window may end far lower.", "solids_within_a_cycle": "At 250 °C rev-vdW-DF2 favours solid C after Ru(acac)2(CO)2, by 0.85 eV an atom; and RuO2 after O2, by 0.72 eV an atom; and RuO2 after NH3, by 0.48 eV an atom. The model keeps such atoms on top, for another dose to remove, so a real film may be less pure, or that solid.", "self-limited growth, without the window's other conditions": {"rev-vdW-DF2": "100 to 400 °C", "r²SCAN+rVV10": "125 to 400 °C", "optB88-vdW": "150 to 400 °C", "RPBE": "none"}}}